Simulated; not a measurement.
{"formula": "Cs3Zn2PaO6", "space_group": "P-3m1", "property": "effective masses", "method": {"name": "r²SCAN without spin–orbit coupling or phonons, as the bare bands' conductivity masses, averaged over each edge's carriers at 300 K", "program": "The DFT code and BoltzTraP2 26.3.1", "known_error": "We have no test on f bands, whose masses depend strongly on the functional."}, "notes": ["A carrier's mass is the harmonic mean over directions.", "The distance to the next band is the least at one k-point, among the states within 0.1 eV of the edge.", "In reality an actinide's 5f bands are much changed by spin–orbit coupling and by correlation, which are left out, so the figures for any edge that is made of them are only a rough guide.", "The remaining notes are on the crystal's structure and ground state.", "Few compounds of Pa have been made, so a missing competing phase is likelier than usual.", "Where empty 5f levels set the gap, that in r²SCAN can be far narrower than a hybrid functional's, and we haven't tested it against measurement."], "caution": "Some of these results are doubtful; see the notes after them.", "structure": {"cell": {"a": 6.248, "c": 7.68}, "sites": [["Cs", "1a", 0, 0, 0], ["Cs", "2d", "1/3", "2/3", 0.2514], ["Zn", "2d", "1/3", "2/3", 0.6777], ["Pa", "1b", 0, 0, 0.5], ["O", "6i", 0.161, 0.839, 0.6728]], "relaxed_in": "r²SCAN", "starting_structure": "a calculated one from the Alexandria database"}, "values": {"electron_mass_mₑ": 1.3, "electron_masses_by_direction_mₑ": {"in the ab plane": 0.95, "along c": 7.0}, "electron_density_of_states_mass_mₑ": 1.9, "effective_density_of_conduction_states_at_300_K_per_cm3": 6.5e+19, "conduction_bottom_at": "A", "distance_to_the_next_conduction_band_eV": 0.75, "hole_mass_mₑ": 2.0, "hole_masses_by_direction_mₑ": {"in the ab plane": 1.5, "along c": 7.2}, "hole_density_of_states_mass_mₑ": 3.4, "effective_density_of_valence_states_at_300_K_per_cm3": 1.6e+20, "valence_top_at": "K", "distance_to_the_next_valence_band_eV": 0.38}, "ground_state": {"method": "r²SCAN", "program": "dft", "energy_above_hull_meV_per_atom": 4, "magnetic_order": "none"}, "notes_on_the_results": {"notes": ["HSE06 puts the conduction bottom at Γ, so the electrons' masses may differ from these."]}, "run_times": {"this_property": ["r²SCAN single point with band energies (12 atoms, 36 k-points, bands at 38 k-points): 12 s on 4 vCPUs (Intel Xeon).", "r²SCAN single point with band energies, 4 runs (12 atoms, 36 k-points): from 12 s (bands at 320 k-points) to 16 s (bands at 254 k-points) on 16 vCPUs (AMD EPYC), summing to 58 s.", "BoltzTraP2, band interpolation and Boltzmann transport (12 atoms, 4 bands, 481 irreducible k-points): 4 s on 4 vCPUs (AMD EPYC).", "Together these used 17 vCPU-minutes."]}}